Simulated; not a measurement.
{"formula": "Cu3WO6", "space_group": "Pa-3", "property": "vacancy", "of": {"defect": "O vacancy", "site": ["O", "24d", 0.09, 0.7193, 0.6965], "charge": 0}, "method": {"name": "r²SCAN supercell, relaxed in a fixed cell", "program": "dft", "known_error": "In 25 pure metals the vacancy's energy was 0.3 eV from the measured one on average and up to 1.1 eV off, and O's in twelve oxides 0.8 eV and up to 1.9; no alloy or metallic compound was checked, and of magnetic compounds only two oxides, whose O vacancies were 0.3 and 0.9 eV too high."}, "notes": ["Those differ slightly, which adds to the error of any difference between the runs, and can by itself fail a check.", "It is in an antiferromagnetic supercell of 80 atoms that repeats every 9.8 Å.", "In the compound the chemical potential of O is at most its element's, and wherever it is lower, the vacancy costs less by as much.", "Only the neutral defect was calculated, though in a crystal with a gap a charged one may cost less.", "An element's sites are numbered in the order in which the structure lists them.", "The values leave out spin–orbit coupling.", "The remaining notes are on the crystal's structure and ground state.", "r²SCAN can choose the wrong magnetic order, or give one to a crystal that really has none."], "caution": "The crystal's structure or ground state is in some doubt; see the notes after the results.", "values": {"formation_energy_with_its_atom_put_in_its_element_eV": 2.99, "the_same_with_no_atom_moved_eV": 3.69, "element_as": "O₂ molecules", "change_of_net_moment_muB": 2.0}, "structure": {"cell": {"a": 9.777}, "sites": [["Cu", "24d", 0.0969, 0.2481, 0.8602], ["W", "8c", 0.384, 0.384, 0.384], ["O", "24d", 0.0385, 0.1951, 0.5552], ["O", "24d", 0.09, 0.7193, 0.6965]], "relaxed_in": "r²SCAN", "starting_structure": "a measured one from the Crystallography Open Database"}, "ground_state": {"method": "r²SCAN", "program": "dft", "energy_above_hull_meV_per_atom": 32, "magnetic_order": "antiferromagnetic"}, "notes_on_the_results": {"notes": ["Of the sites that DFT relaxed, the cheapest is O2.", "Relaxing moves the nearest atoms: 3 Cu by between 0.06 Å inwards and 0.20 Å outwards; 1 W by 0.03 Å inwards. That counts only the distance from the site, and the whole move is up to 0.80 Å. The distances that shorten by 0.4 Å or more, to under 3.6 Å, are 1 Cu–O from 3.08 to 1.98 Å, 1 Cu–O from 3.47 to 3.01 Å, 1 Cu–O from 4.21 to 3.48 Å and 1 O–O from 3.57 to 2.97 Å. One further O atom moves by 0.6 Å.", "The crystal's gap in r²SCAN is 1.18 eV, and the vacancy leaves 2.0 electrons in it, about 0.8 eV above the valence band. Further filled levels lie up to about 0.2 eV above the valence band.", "A learned potential (PET-OMat) gave DFT its first guesses, and found no other low minimum by pushing the atoms around this vacancy. Also relaxed: O2 from the undistorted crystal, 0.09 eV higher (its largest move is Cu's 0.48 Å and its highest filled level lies about 0.7 eV above the valence band); O1 from a pushed guess, 0.10 eV higher (its largest move is O's 1.78 Å and its highest filled level lies about 1.1 eV above the valence band); O1 from its first guess, 0.29 eV higher (its largest move is O's 0.93 Å and its highest filled level lies about 1.1 eV above the valence band); O1 from the undistorted crystal, 0.35 eV higher.", "The remaining notes are on the crystal's structure and ground state.", "Without a U, the gap in r²SCAN of a compound with moments on an open d shell can be several times too narrow."]}, "run_times": {"this_property": ["The learned potential PET-OMat, relaxations of a supercell with a vacancy (79 atoms, 2 defect positions): 2.0 min on 16 vCPUs (AMD EPYC).", "r²SCAN relaxation in a fixed cell, 4 runs (2×2×2 k-mesh, spin-polarised): from 98 s (80 atoms, 6 steps) to 3.2 min (79 atoms, 9 steps) on 16 vCPUs (AMD EPYC), summing to 10 min.", "r²SCAN single point, 12 runs (spin-polarised): from 26 s (80 atoms, 2×2×2 k-mesh) to 3.8 min (79 atoms, 3×3×3 k-mesh) on 16 vCPUs (AMD EPYC), summing to 20 min.", "r²SCAN relaxation in a fixed cell (79 atoms, 2×2×2 k-mesh, spin-polarised, 9 steps): 23 min on 16 vCPUs (AMD EPYC).", "r²SCAN relaxation in a fixed cell (79 atoms, 2×2×2 k-mesh, spin-polarised, 16 steps): 2.1 h on 32 vCPUs (AMD EPYC).", "r²SCAN single point, with its SCF unconverged (79 atoms, 2×2×2 k-mesh, spin-polarised): 13 min on 16 vCPUs (AMD EPYC).", "r²SCAN single point (79 atoms, 2×2×2 k-mesh, spin-polarised): 15 min on 32 vCPUs (AMD EPYC).", "r²SCAN relaxation in a fixed cell, with its SCF unconverged (79 atoms, 2×2×2 k-mesh, spin-polarised): 8.2 min on 16 vCPUs (AMD EPYC).", "Together these used 96 vCPU-hours.", "Its runs, timed or not, include those on the perfect crystal, but not any shared ones behind its element's energy."]}}